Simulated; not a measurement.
{"formula": "MgNb2O6", "space_group": "Pbcn", "property": "electric field gradients and quadrupole couplings", "method": {"name": "r²SCAN", "program": "dft", "known_error": "In our tests on 74 crystals, 83 quadrupole couplings of various elements lay typically 10% from the measured ones, and within 25% four times in five, though small ones can be far off."}, "notes": ["The gradients are for atoms at rest. Vzz is the tensor's principal value of largest size. A coupling is the size of eQVzz/h, for the isotope's tabulated quadrupole moment Q (Stone, IAEA, INDC(NDS)-0833, 2021). A site's number counts its element's sites in the structure's order.", "The remaining notes are on the crystal's structure and ground state.", "In a wide-gap oxide of Ti, V, Nb, Ta, Mo or W, the gap in r²SCAN is typically 0 to 15% below the measured edge of absorption, by our tests."], "caution": "Some of these results are doubtful; see the notes after them.", "values": {"sites": {"Mg": {"Vzz_1e21_V_per_m2": 0.4, "asymmetry": 0.92, "isotope": "25Mg", "quadrupole_coupling_size_MHz": 1.91, "highest_NQR_line_MHz": 0.511}, "Nb": {"Vzz_1e21_V_per_m2": 7.58, "asymmetry": 0.25, "Vzz_axis": "at 45° to its shortest bond (to O)", "isotope": "93Nb", "quadrupole_coupling_size_MHz": 58.7, "highest_NQR_line_MHz": 9.73}, "O1": {"Vzz_1e21_V_per_m2": 0.93, "asymmetry": 0.54, "isotope": "17O", "quadrupole_coupling_size_MHz": 0.578, "highest_NQR_line_MHz": 0.165}, "O2": {"Vzz_1e21_V_per_m2": -2.28, "asymmetry": 0.44, "isotope": "17O", "quadrupole_coupling_size_MHz": 1.41, "highest_NQR_line_MHz": 0.409}, "O3": {"Vzz_1e21_V_per_m2": -3.28, "asymmetry": 0.63, "isotope": "17O", "quadrupole_coupling_size_MHz": 2.03, "highest_NQR_line_MHz": 0.571}}}, "structure": {"cell": {"a": 14.218, "b": 5.716, "c": 5.028}, "sites": [["Mg", "4c", 0, 0.1654, 0.25], ["Nb", "8d", 0.1597, 0.3161, 0.748], ["O", "8d", 0.0793, 0.1154, 0.5904], ["O", "8d", 0.0958, 0.3948, 0.0714], ["O", "8d", 0.2444, 0.3751, 0.4202]], "relaxed_in": "r²SCAN", "starting_structure": "a measured one from the Crystallography Open Database"}, "ground_state": {"method": "r²SCAN", "program": "dft", "energy_above_hull_meV_per_atom": 0, "magnetic_order": "none"}, "notes_on_the_results": {"notes": ["By Löwdin's projections, Nb's d orbitals hold 3.02 electrons, and dxy + dx²−y² − (dxz + dyz)/2 − dz² is +0.04, with z along the axis of Vzz. These counts move charge from anions to cations, so they compare only between sites with like neighbours, and to about 0.03 electron. A positive imbalance makes Vzz more positive, but uneven p orbitals, which aren't counted, often outweigh it.", "Where the asymmetry is near 1, Vzz's sign and axis say little."]}, "run_times": {"this_property": ["r²SCAN single point with electric field gradients (36 atoms, 100 k-points): 15 s on 16 vCPUs (Intel Xeon).", "r²SCAN single point (36 atoms, 100 k-points): 23 s on 16 vCPUs (Intel Xeon).", "Together these used 10 vCPU-minutes."]}}